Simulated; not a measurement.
{"formula": "Zr4O5N2", "space_group": "P1", "property": "elastic stiffness", "method": {"name": "r²SCAN, from the stresses under strains of about 1% with the atoms relaxed, at 0 K", "program": "dft", "known_error": "In our tests of r²SCAN on semiconductors and insulators without moments, the bulk modulus was typically 6% from the measured one (167 crystals), and the shear modulus 4%, mostly too high (57)."}, "notes": ["The constants are the independent ones, in Voigt's notation, with x along a and y in the plane of a and b.", "The first three moduli are a polycrystal's, as Hill's means of Reuss's and Voigt's bounds, and they give the sound speeds and the Debye temperature. The hydrostatic bulk modulus is a single crystal's, in the limit of zero pressure. The minimum conductivity is Cahill's estimate of what vibrations alone would carry in the same solid fully disordered, at high temperature, and isn't the crystal's.", "An elastically stable crystal can still have unstable vibrations.", "The remaining notes are on the crystal's structure and ground state.", "The gap in r²SCAN is typically 20 to 30% too narrow, by our tests."], "values": {"bulk_modulus_GPa": 224, "shear_modulus_GPa": 113, "young_modulus_GPa": 291, "poisson_ratio": 0.28, "elastically_stable": true, "elastic_constants_GPa": {"C11": 356, "C12": 164, "C13": 158, "C22": 375, "C23": 136, "C33": 369, "C44": 107, "C55": 128, "C66": 135, "C14": -1.0, "C15": -0.4, "C16": -0.1, "C24": 0.5, "C25": -0.2, "C26": 28.7, "C34": -0.2, "C35": 0.5, "C36": -32.7, "C45": -28.3, "C46": -0.1, "C56": -1.0}, "density_g_per_cm3": 5.97, "hydrostatic_bulk_modulus_GPa": 224, "bulk_modulus_bounds_GPa": [224, 224], "shear_modulus_bounds_GPa": [110, 117], "universal_anisotropy_index": 0.32, "bulk_over_shear_modulus": 1.97, "young_moduli_along_x_y_z_GPa": [254, 277, 274], "linear_compressibilities_along_x_y_z_per_TPa": [1.44, 1.47, 1.56], "longitudinal_sound_speed_km_per_s": 7.93, "transverse_sound_speed_km_per_s": 4.36, "mean_sound_speed_km_per_s": 4.86, "debye_temperature_K": 633, "minimum_lattice_thermal_conductivity_W_per_m_K": 1.8}, "structure": {"cell": {"a": 8.804, "b": 8.804, "c": 8.815, "alpha": 109.39, "beta": 109.39, "gamma": 109.56}, "sites": [["Zr", "1a", 0, 0, 0], ["Zr", "1a", 0.0015, 0.7685, 0.2519], ["Zr", "1a", 0.0281, 0.4878, 0.5382], ["Zr", "1a", 0.0568, 0.2993, 0.833], ["Zr", "1a", 0.2488, 0.252, 0.5391], ["Zr", "1a", 0.273, 0.5584, 0.3076], ["Zr", "1a", 0.288, 0.7914, 0.0393], ["Zr", "1a", 0.2989, 0.0612, 0.8347], ["Zr", "1a", 0.4873, 0.0309, 0.5381], ["Zr", "1a", 0.503, 0.788, 0.7694], ["Zr", "1a", 0.5379, 0.5461, 0.0834], ["Zr", "1a", 0.5554, 0.2745, 0.3045], ["Zr", "1a", 0.7394, 0.7427, 0.5331], ["Zr", "1a", 0.7599, 0.9974, 0.2457], ["Zr", "1a", 0.7865, 0.5085, 0.7643], ["Zr", "1a", 0.7923, 0.2803, 0.0394], ["O", "1a", 0.0018, 0.0041, 0.7553], ["O", "1a", 0.0117, 0.7609, 0.0137], ["O", "1a", 0.0175, 0.5569, 0.3073], ["O", "1a", 0.0358, 0.0388, 0.268], ["O", "1a", 0.0531, 0.5257, 0.801], ["O", "1a", 0.2237, 0.9879, 0.5374], ["O", "1a", 0.2444, 0.7843, 0.7572], ["O", "1a", 0.2617, 0.7941, 0.2789], ["O", "1a", 0.2911, 0.5468, 0.068], ["O", "1a", 0.3023, 0.3037, 0.8093], ["O", "1a", 0.4898, 0.4929, 0.3008], ["O", "1a", 0.5225, 0.0547, 0.8013], ["O", "1a", 0.55, 0.2985, 0.0689], ["O", "1a", 0.5597, 0.0277, 0.3173], ["O", "1a", 0.7324, 0.7338, 0.7791], ["O", "1a", 0.748, 0.5191, 0.0041], ["O", "1a", 0.7624, 0.018, 0.0095], ["O", "1a", 0.7844, 0.2536, 0.7666], ["O", "1a", 0.7914, 0.261, 0.2778], ["O", "1a", 0.9879, 0.2282, 0.5414], ["N", "1a", 0.0494, 0.2828, 0.0686], ["N", "1a", 0.28, 0.4998, 0.5374], ["N", "1a", 0.2821, 0.049, 0.0668], ["N", "1a", 0.4986, 0.2853, 0.5411], ["N", "1a", 0.5146, 0.7539, 0.0061], ["N", "1a", 0.5351, 0.81, 0.5394], ["N", "1a", 0.7858, 0.7855, 0.32], ["N", "1a", 0.8061, 0.535, 0.5391]], "relaxed_in": "r²SCAN", "starting_structure": "a calculated one from the Materials Project"}, "ground_state": {"method": "r²SCAN", "program": "dft", "energy_above_hull_meV_per_atom": 16, "magnetic_order": "none"}, "notes_on_the_results": {"notes": ["The remaining notes are on the crystal's structure and ground state.", "Another structure of this formula, one from the Materials Project in space group I4cm, lies 15 meV per atom below the crystal."]}, "run_times": {"this_property": ["r²SCAN relaxation in a fixed cell for the elastic constants, 13 runs (44 atoms, 48 k-points): from 39 s to 3.6 min (both of those: 5 steps) on 16 vCPUs, summing to 28 min."]}}